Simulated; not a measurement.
{"formula": "Na4SnSe4", "space_group": "P-42_1c", "property": "electric field gradients and quadrupole couplings", "method": {"name": "r²SCAN+rVV10", "program": "dft", "known_error": "In our tests on 74 crystals, 83 quadrupole couplings of various elements lay typically 10% from the measured ones, and within 25% four times in five, though small ones can be far off."}, "notes": ["The gradients are for atoms at rest. Vzz is the tensor's principal value of largest size. A coupling is the size of eQVzz/h, for the isotope's tabulated quadrupole moment Q (Stone, IAEA, INDC(NDS)-0833, 2021).", "Spin–orbit coupling is left out, which can move the gradients at and beside Sn. In our tests it moved some heavy elements' by next to nothing, and Bi's in Bi₂Se₃ by over half.", "The remaining notes are on the crystal's structure and ground state.", "The gap in r²SCAN+rVV10 is typically 20 to 30% too narrow, by our tests."], "structure": {"cell": {"a": 8.089, "c": 7.264}, "sites": [["Na", "8e", 0.0917, 0.3042, 0.4713], ["Sn", "2a", 0, 0, 0], ["Se", "8e", 0.0983, 0.7565, 0.8083]], "relaxed_in": "r²SCAN+rVV10", "starting_structure": "a calculated one from the Materials Project"}, "values": {"sites": {"Na": {"Vzz_1e21_V_per_m2": -0.72, "asymmetry": 0.72, "Vzz_axis": "towards a neighbouring Se", "isotope": "23Na", "quadrupole_coupling_size_MHz": 1.81, "highest_NQR_line_MHz": 0.977}, "Sn": {"Vzz_1e21_V_per_m2": 2.66, "asymmetry": 0.0}, "Se": {"Vzz_1e21_V_per_m2": 32.2, "asymmetry": 0.15}}}, "ground_state": {"method": "r²SCAN+rVV10", "program": "dft", "energy_above_hull_meV_per_atom": 0, "magnetic_order": "none"}, "run_times": {"this_property": ["r²SCAN+rVV10 single point with electric field gradients (18 atoms, 5×5×5 k-mesh): 16 s on 16 vCPUs (AMD EPYC)."]}}